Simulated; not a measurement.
{"formula": "RbSb2(PO4)(SO4)2", "space_group": "P-1", "property": "Seebeck coefficient against doping and temperature", "of": {"carriers": "holes"}, "method": {"name": "Boltzmann equation at a constant relaxation time, on HSE06's bands with spin–orbit coupling, as our own script fitted them to its levels and r²SCAN's", "program": "The DFT code and BoltzTraP2 26.3.1", "known_error": "In our only tests with gaps over 1 eV in r²SCAN, on three oxides and TiCoSb, whose gaps reach 2.2 eV, it fell short of all 14 measured coefficients, typically by a third. Our checks add no k-points between the lines that a note describes, so a value can occasionally be off by several times what they show, above all where many bands cross near an edge, as in a supercell."}, "notes": ["Each mass is that of one parabolic band with as many holes and the same conductivity or Seebeck coefficient.", "The values without an axis are for grains of all orientations side by side. In so low a symmetry the axes are the conductivity's principal ones, which are found anew at each doping and temperature.", "While one sign of carrier conducts, the coefficient depends on how the relaxation time changes with energy, and not on its length. The second set of values has scattering in proportion to the density of states, which in doped crystals missed measurements by more, nearly always falling short, and sometimes had the wrong sign.", "The highest power factor is sought among the dopings of 10¹⁷ to 10²¹ per cm³ that give the coefficient the carriers' own sign, and leave the Fermi level within 0.5 eV of the gap.", "Doping only moves the Fermi level in the static crystal's bands, which is crude at 10²¹ per cm³. Phonon drag and polarons are left out, and whether the crystal can be so doped or so heated isn't calculated.", "The remaining notes are on the crystal's structure and ground state.", "The gap in r²SCAN is typically 20 to 30% too narrow, by our tests."], "structure": {"cell": {"a": 5.193, "b": 7.995, "c": 12.93, "alpha": 82.2, "beta": 87.72, "gamma": 86.86}, "sites": [["Rb", "2i", 0.2247, 0.3336, 0.1461], ["Sb", "2i", 0.2798, 0.2352, 0.4627], ["Sb", "2i", 0.3072, 0.1939, 0.8244], ["P", "2i", 0.2338, 0.5332, 0.6397], ["S", "2i", 0.2086, 0.8882, 0.3444], ["S", "2i", 0.2409, 0.7887, 0.0292], ["O", "2i", 0.0035, 0.6983, 0.0701], ["O", "2i", 0.0126, 0.3503, 0.3633], ["O", "2i", 0.0652, 0.1066, 0.6824], ["O", "2i", 0.2123, 0.4244, 0.7474], ["O", "2i", 0.2298, 0.83, 0.4573], ["O", "2i", 0.2439, 0.954, 0.0646], ["O", "2i", 0.2493, 0.435, 0.5469], ["O", "2i", 0.266, 0.788, 0.9172], ["O", "2i", 0.3191, 0.0556, 0.317], ["O", "2i", 0.3577, 0.7637, 0.2849], ["O", "2i", 0.4685, 0.6783, 0.0795], ["O", "2i", 0.4745, 0.637, 0.6409]], "relaxed_in": "r²SCAN", "starting_structure": "a calculated one from the Materials Project"}, "values": {"net_doping_per_cm3": [1e+18, 1e+19, 1e+20, 1e+21], "seebeck_coefficient_microvolt_per_K": {"300 K": [709, 511, 313, 114], "600 K": [755, 556, 358, 157], "900 K": [782, 584, 385, 185]}, "seebeck_coefficient_with_scattering_by_density_of_states_microvolt_per_K": {"300 K": [695, 496, 300, 115], "600 K": [772, 573, 376, 184], "900 K": [806, 608, 410, 213]}, "seebeck_coefficient_by_axis_microvolt_per_K": {"best conducting": {"300 K": [710, 512, 313, 113], "600 K": [751, 552, 354, 151], "900 K": [774, 576, 377, 176]}, "second": {"300 K": [690, 491, 292, 90], "600 K": [749, 550, 355, 194], "900 K": [833, 635, 437, 242]}, "third": {"300 K": [749, 550, 353, 163], "600 K": [794, 595, 394, 148], "900 K": [763, 565, 365, 156]}}, "conductivity_over_relaxation_time_1e18_per_ohm_m_s": {"300 K": [0.0077, 0.076, 0.76, 6.6], "600 K": [0.0058, 0.058, 0.57, 5.1], "900 K": [0.0048, 0.048, 0.48, 4.4]}, "conductivity_over_relaxation_time_by_axis_1e18_per_ohm_m_s": {"best conducting": {"300 K": [0.018, 0.18, 1.7, 15], "600 K": [0.013, 0.13, 1.3, 12], "900 K": [0.011, 0.11, 1.1, 9.6]}, "second": {"300 K": [0.0038, 0.037, 0.37, 2.8], "600 K": [0.0024, 0.024, 0.24, 2.2], "900 K": [0.0023, 0.023, 0.23, 2.3]}, "third": {"300 K": [0.0016, 0.016, 0.16, 1.6], "600 K": [0.0017, 0.017, 0.17, 1.6], "900 K": [0.0015, 0.015, 0.15, 1.3]}}, "fermi_level_below_the_valence_band_top_eV": {"300 K": [-0.16, -0.1, -0.04, 0.04], "600 K": [-0.37, -0.25, -0.13, 0.01], "900 K": [-0.58, -0.4, -0.22, -0.03]}, "conductivity_mass_in_electron_masses": {"300 K": [3.7, 3.7, 3.7, 4.3], "600 K": [4.9, 4.9, 4.9, 5.5], "900 K": [5.8, 5.9, 5.9, 6.4]}, "seebeck_mass_in_electron_masses": {"300 K": [5.3, 5.3, 5.2, 4.2], "600 K": [3.8, 3.8, 3.7, 3.3], "900 K": [3.1, 3.1, 3.1, 2.8]}, "highest_power_factor_over_relaxation_time_1e10_W_per_m_K2_s": {"300 K": 11, "600 K": 13, "900 K": 15}, "doping_at_that_power_factor_per_cm3": {"300 K": 4e+20, "600 K": 7e+20, "900 K": 9e+20}, "seebeck_coefficient_at_that_power_factor_microvolt_per_K": {"300 K": 184, "600 K": 191, "900 K": 192}, "gap_of_these_bands_eV": 5.52}, "ground_state": {"method": "r²SCAN", "program": "dft", "energy_above_hull_meV_per_atom": 0, "magnetic_order": "none"}, "notes_on_the_results": {"notes": ["The bands are r²SCAN's, corrected by a fit to HSE06's own levels at 36 k-points. Near the edges the fit misses a point that is left out of it by about 2 meV, on average.", "The bands have a gap of 5.52 eV, against a gap of 4.65 eV in r²SCAN with spin–orbit coupling.", "The sums count the calculated bands' states within 1.2 eV of the band edges, with BoltzTraP2's limit on the Fermi function's argument (fd._FD_XMAX) set to 60. For the second set, our script finds the mean squared velocity at each energy in bins of 0.005 meV, on up to eight randomly shifted k-meshes.", "BoltzTraP2 interpolated the bands from 604 k-points that symmetry leaves distinct, and misses further points near the edges by about 1 meV. The crystal's lattice planes lie up to 12.8 Å apart, so each k-point near a band edge was put on a line of 12 across the zone, at right angles to those planes. As a check, the sums were repeated with lines of half as many, and with a Fourier series that is smoother from one line to the next, each time with other random shifts. That changes the given tables of Seebeck coefficients and conductivities by 4% or less, with a coefficient's size taken as at least 86 μV/K and at most 500."]}, "run_times": {"this_property": ["r²SCAN+SOC single point with band energies, 8 runs (36 atoms, 24 k-points): from 37 s (bands at 6 k-points) to 2.4 min (bands at 53 k-points) on 16 vCPUs (Intel Xeon), summing to 14 min.", "Gaussian-process model of a hybrid's correction to the bands, 3 runs: 2 to 3 s each on 4 vCPUs (AMD EPYC), summing to 8 s.", "HSE06+SOC single point with band energies, 5 runs (36 atoms, 8 k-points, bands at 6 k-points, light settings): 2.4 to 4.2 min each on 32 vCPUs (Intel Xeon), summing to 16 min.", "r²SCAN+SOC single point with band energies, 6 runs (36 atoms, 24 k-points): from 1.8 min to 4.5 min (both of those: bands at 61 k-points) on 16 vCPUs (Intel Xeon), summing to 19 min.", "BoltzTraP2, band interpolation and Boltzmann transport, 3 runs (36 atoms, 17 bands): from 27 s (325 irreducible k-points) to 28 s (604 irreducible k-points) on 4 vCPUs, summing to 82 s.", "Together these used 17 vCPU-hours."]}}